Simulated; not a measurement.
{"formula": "MnAl", "space_group": "Pmma", "property": "plasma frequency and Fermi velocity", "method": {"name": "r²SCAN", "program": "The DFT code and BoltzTraP2 26.3.1", "known_error": "In our tests on 28 metals, its plasma frequencies missed the measured ones by 13% in the median and were mostly too high, most of all in the magnets Fe and FeSn, at 1.7 and 2.6 times the measured."}, "notes": ["BoltzTraP2 interpolated the bands from 1957 irreducible k-points. The sums over the Fermi surface are at 300 K, without spin–orbit coupling. The plasma frequency is Drude's, unscreened. All electrons are taken to have one mean free path λ, which isn't calculated. Correlations that make electrons heavier are left out.", "These are the figures of the magnetic order that is given, and can change much with that order.", "The remaining notes are on the crystal's structure and ground state.", "r²SCAN can give a metal moments that are too large, or that the real one lacks, and can choose the wrong order.", "r²SCAN's large moments on Mn made several metals' volumes over 5% too large in our tests."], "caution": "The crystal's structure or ground state is in some doubt; see the notes after the results.", "values": {"plasma_frequency_eV": 2.28, "rms_fermi_velocity_1e5_m_per_s": 2.76, "resistivity_times_mean_free_path_1e-16_ohm_m2": 28.4, "lowest_plasma_frequency_eV": 2.24, "highest_plasma_frequency_eV": 2.35, "resistivity_times_mean_free_path_along_best_axis_1e-16_ohm_m2": 27.6, "resistivity_times_mean_free_path_along_worst_axis_1e-16_ohm_m2": 28.9}, "structure": {"cell": {"a": 13.201, "b": 2.786, "c": 4.554}, "sites": [["Mn", "2e", 0.25, 0, 0.0574], ["Mn", "4i", 0.0821, 0, 0.6861], ["Al", "2f", 0.25, 0.5, 0.5624], ["Al", "4j", 0.0836, 0.5, 0.1872]], "relaxed_in": "r²SCAN", "starting_structure": "a calculated one from the Alexandria database"}, "ground_state": {"method": "r²SCAN", "program": "dft", "energy_above_hull_meV_per_atom": 11, "magnetic_order": "antiferromagnetic"}, "notes_on_the_results": {"notes": ["The plasma frequency is 2.35 eV along b, 2.25 along a and 2.24 along c, with a root mean square of 2.28. On their own k-mesh, these sums have 0.36 states per eV and atom at the Fermi level.", "The resistivity times λ is 27.6 × 10⁻¹⁶ Ω m² along b, 28.8 along a and 28.9 along c, with a harmonic mean of 28.4.", "The remaining notes are on the crystal's structure and ground state.", "The crystal lies 11 meV per atom above another structure of this formula, one from the Materials Project in space group P4/mmm."]}, "run_times": {"this_property": ["r²SCAN single point with band energies, 14 runs (24 atoms, 270 k-points, spin-polarised): from 29 s (bands at 56 k-points) to 2.1 min (bands at 374 k-points) on 16 vCPUs (AMD EPYC), summing to 20 min.", "BoltzTraP2, band interpolation and Boltzmann transport, 5 runs (24 atoms): from 4 s (18 bands, 56 irreducible k-points) to 30 s (20 bands, 1,957 irreducible k-points) on 4 vCPUs (AMD EPYC), summing to 51 s.", "Together these used 5.3 vCPU-hours."]}}